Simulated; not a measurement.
{"formula": "SmHoNCl3", "space_group": "C2/m", "property": "band gap", "method": {"name": "HSE06, without phonons or spin–orbit coupling", "program": "our DFT code", "known_error": "In our tests on six semiconductors with 4f electrons in the core, HSE06's gap was narrower than the measured one, mostly an edge of absorption, by 0.35 eV on average and by up to 0.6."}, "notes": ["Real 4f levels can lie within the gap, and absorb light below it.", "Coordinates of k are in the reciprocal axes of the conventional cell.", "The remaining notes are on the crystal's structure and ground state.", "Sm and Ho are calculated as trivalent, with their 4f electrons held in the core, so those moments and levels are left out. Their PAW files are pslibrary's, regenerated with an added f projector that was set by agreement with VASP.", "Sm's empty 4f level may really lie below the conduction band, and narrow the gap."], "caution": "The crystal's structure or ground state is in some doubt; see the notes after the results.", "values": {"band_gap_eV": 3.06, "gap_type": "indirect", "valence_top_at": "zone-boundary point k = (0.5, 0.5, 0)", "conduction_bottom_at": "zone-boundary point k = (1, 0, 0)", "least_direct_gap_eV": 3.88, "least_direct_gap_at": "zone-boundary point k = (1, 0, 0)"}, "structure": {"cell": {"a": 15.362, "b": 3.866, "c": 10.398, "beta": 118.24}, "sites": [["Sm", "4i", 0.1363, 0, 0.2941], ["Ho", "4i", 0.4106, 0, 0.0478], ["N", "4i", 0.4263, 0, 0.8463], ["Cl", "4i", 0.0585, 0, 0.75], ["Cl", "4i", 0.2261, 0, 0.1102], ["Cl", "4i", 0.3416, 0, 0.4831]], "relaxed_in": "r²SCAN+rVV10", "starting_structure": "a calculated one from the Open Quantum Materials Database"}, "ground_state": {"method": "r²SCAN+rVV10", "program": "our DFT code", "energy_above_hull_meV_per_atom": 10, "band_gap_eV": 2.32, "magnetic_order_without_4f_moments": "none"}, "notes_on_the_results": {"notes": ["The remaining notes are on the crystal's structure and ground state.", "The crystal's strongest bonds, judged by their lengths, formed layers before its relaxation, and now form a three-dimensional network."]}, "run_times": {"this_property": ["Our DFT code, HSE06 single point with band energies (12 atoms, 36 k-points, bands at 4 k-points): 2.3 min on 16 vCPUs (Intel Xeon)."]}}